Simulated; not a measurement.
{"formula": "Mg2Al2Se5", "space_group": "P-3m1", "property": "point defect", "of": {"defect": "Si on Al's site"}, "method": {"name": "r²SCAN+rVV10 supercell at one k-point, searched from several starting structures in PBEsol, corrected for its size, and set against HSE06's band edges", "program": "VASP 6.6.1, with our DFT code for the band edges and the permittivity, and pydefect 0.10.1 for the correction"}, "notes": ["Charges from +1 to −1 were calculated, in a supercell of 63 atoms whose images lie 10.2 Å apart. There, at one mean-value k-point, away from Γ, VASP relaxed twelve defect structures with PBEsol, and then, with r²SCAN+rVV10, the best at each charge that the defect held. A relaxation stops, often at its first step in the second functional, once it is predicted to gain under 4 meV more in the first or 8 meV in the second, and that gain is counted. One that runs out of steps may have up to 50 meV left. The size correction (after Kumagai and Oba) uses a static permittivity of 7.3 to 10.5 by axis.", "Only the nearest neighbours are listed, so longer bonds may be left out.", "The remaining notes are on the crystal's structure and ground state.", "The gap in r²SCAN+rVV10 is typically 20 to 30% too narrow, by our tests."], "caution": "Some of these results are doubtful; see the notes after them.", "values": {"host_band_gap_eV": 2.13, "stable_charges": null, "transition_levels": [{"charges": "+1/0", "above_valence_band_eV": null, "below_conduction_band_eV": null}, {"charges": "0/-1", "above_valence_band_eV": null, "below_conduction_band_eV": null}], "formation_energy_with_fermi_level_at_valence_band_top_eV": {"+1": 0.16, "0": null, "-1": 2.58}, "formation_energy_with_fermi_level_in_mid_gap_eV": null, "growth_for_these_energies": {"favours_the_defect": "most", "chemical_potentials_from_elements_at_0_K_eV": {"Si": 0.0, "Al": -1.28}, "in_equilibrium_with": ["the phases into which the crystal would decompose, in its place", "elemental Si", "solid MgSe from the Materials Project", "solid MgAl₂Se₄ (structure by analogy)", "solid Mg₂SiSe₄ from the Materials Project"]}, "unpaired_electrons": {"+1": 0, "0": 1, "-1": 0}}, "structure": {"cell": {"a": 3.873, "c": 16.034}, "sites": [["Mg", "2d", "1/3", "2/3", 0.099], ["Al", "2d", "1/3", "2/3", 0.67], ["Se", "1a", 0, 0, 0], ["Se", "2d", "1/3", "2/3", 0.3956], ["Se", "2d", "1/3", "2/3", 0.8126]], "relaxed_in": "r²SCAN+rVV10", "starting_structure": "a calculated one from the Materials Project"}, "ground_state": {"method": "r²SCAN+rVV10", "program": "our DFT code", "energy_above_hull_meV_per_atom": 17, "magnetic_order": "none"}, "notes_on_the_results": {"notes": ["Aligned by the mean electrostatic potential, HSE06's valence-band top lies 0.30 eV below r²SCAN+rVV10's, and its conduction-band bottom 0.02 eV above r²SCAN+rVV10's, whose gap is 1.81 eV with the supercell's settings. Unless it is said below, a deep level stays put while those edges move, so its depth changes by that edge's shift.", "The charges' crossing (+1/−1) lies 1.21 eV above the valence-band top.", "At a charge of +1, it has 4 Se at 2.18 to 2.38 Å, where Al had 4 Se at 2.29 to 2.47 Å. At a charge of −1, it has 3 Se at 2.24 to 2.61 Å and 1 Al at 2.71 Å, where Al had 4 Se at 2.29 to 2.47 Å (of which 1 Se is now 4.13 Å away), and lies 1.6 Å off the site. At a charge of 0 the defect has the localised electron. 30% of its orbital is on one Si, with 55% in all on four Se nearby. The Si's 4 bonds to Se, of 2.18 to 2.38 Å, lengthen by between 0.06 and 0.19 Å.", "These energies put the crystal 17 meV per atom above its competing phases of other formulas, which is within the functional's error, so it is taken as level with them, which narrows the chemical potentials' range or fixes them.", "The following capture's numbers are only for information, and aren't settled, since the energy of one of its two charges isn't. At a charge of 0 the defect can capture a hole from the valence-band top, which frees 0.89 eV. The atoms then move, by 3.9 amu^½ Å in mass-weighted distance, and give 0.73 eV to phonons, so the emission peaks at 0.16 eV. Of that relaxation, 0.15 eV is the correction for the cell's size, mostly for the ions' polarisation beyond it. The motion and its forces are only those within the cell. By the forces that set off that motion, the phonons' mean energy is 26 meV, and so the Huang–Rhys factor is 28. That makes the band 0.32 eV wide at half its height in the cold, and 0.47 eV at 300 K. The two states' parabolas cross 0.01 eV up, which is the classical barrier to capture without light. Any error in HSE06's gap passes into these energies.", "At a charge of 0 the electron is loosely trapped. In our tests such ones came out up to 1.1 eV deeper than in HSE06, so that charge's energy and levels aren't settled. That charge may be the lowest in mid-gap, so the energy there isn't settled.", "These numbers aren't settled, and are only for information. The charges that came out stable are +1, 0 and −1. With the Fermi level at the valence-band top, the formation energy came out at 1.04 eV at a charge of 0. A localised carrier's energy is from an orbital of the distorted cell without it, and moves with its band edge from r²SCAN to HSE06. Counted from the valence-band top, the runs put the level (+1/0) at 0.89 eV and the level (0/−1) at 1.54 eV. In mid-gap the formation energy came out at 1.04 eV."], "on_the_method": {"known_error": "Twenty donors' levels were 0.15 eV from measured ones on average, but the seven deeper than 0.1 eV were 0.4 off and the worst 1.4; formation energies were 0.5 eV off for Schottky and Frenkel pairs, nearly all in halides, and a like calculation of neutral oxygen vacancies was 0.8 eV off."}}, "run_times": {"this_property": ["Our DFT code, r²SCAN single point, 2 runs (9 atoms): 9 s (72 k-points) and 9 s (225 k-points) on 4 vCPUs (AMD EPYC).", "Our DFT code, r²SCAN single point with band energies, 2 runs (9 atoms, 72 k-points): 9 s (bands at 3 k-points) and 12 s (bands at 55 k-points) on 4 vCPUs (AMD EPYC).", "Our DFT code, HSE06 single point with band energies (9 atoms, 72 k-points, bands at 1 k-point): 37 s on 16 vCPUs (AMD EPYC).", "Our DFT code, r²SCAN single point with band energies (9 atoms, 144 k-points, bands at 4 k-points): 7 s on 4 vCPUs (AMD EPYC).", "Our DFT code, r²SCAN DFPT Γ-point phonons, permittivity and Born charges with their ground state (9 atoms, 98 k-points, 300-point k-mesh for the density and further k-points of its own for the field's response): 44 s on 16 vCPUs (AMD EPYC).", "pydefect, finite-size charge corrections, 16 runs: 2 to 5 s each on 4 vCPUs (AMD EPYC), summing to 57 s.", "Its runs, timed or not, include those on the perfect crystal, and any on an element, but not those behind its hull of competing phases."]}}